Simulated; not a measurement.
{"formula": "Tl3Mn2NpSe6", "space_group": "C2/m", "property": "relaxed structure and formation energy", "method": {"name": "r²SCAN+rVV10", "program": "dft", "known_error": "On compounds of Pa to Cm in our tests, with or without rVV10, it missed over 50 measured formation enthalpies by 0.07 to 0.08 eV per atom and 147 volumes by 2.2% on average."}, "notes": ["A learned potential took the relaxation's first steps, and DFT finished it. No distortion of lower symmetry was looked for, except any that an order of spins or orbitals brings, so the crystal may be unstable against one.", "The values with spin–orbit coupling rest on a further run, with no atom moved and the spins started along c. All the others leave it out. With Pa to Cm we haven't tested the coupling's effect on the formation energy against measurement, and it can differ much between functionals and between programs.", "The hull is built from a list of measured and predicted phases of these elements, in the same method. Most of those were relaxed by a learned potential and then loosely by DFT, which in a few left the potential's cell as it was.", "In our tests the cohesive energies of 22 transition metals missed by 0.4 eV per atom on average, and a compound carries its elements' errors in proportion.", "In our tests the cohesive energies of Th to Cm missed by up to 1 eV per atom.", "Without spin–orbit coupling, which lowers free atoms of Tl, Pb, Bi and Po, the cohesive energy is too high.", "The states at the Fermi level are averaged over about 0.1 eV.", "A label such as Tl1 counts that element's sites, in the structure's order.", "Our list of phases has no other structure of this formula, so none was compared.", "A partly filled 5f shell has several states in r²SCAN, and a calculation can end in one that is up to 0.1 eV per atom above the lowest, with another gap and another ranking of the magnetic orders.", "The moments on neptunium are the spins alone, without the orbital moment, which opposes the spin and is usually as large or larger. The real moments on neptunium, and their order, may be quite different, or they may vanish.", "Neptunium has no stable isotope, so this crystal is radioactive.", "r²SCAN puts the filled 5f levels of neptunium too high and the empty ones too low, which can close a gap, and then makes its magnetic order unreliable.", "Without a U, r²SCAN+rVV10 can turn an insulating sulfide or selenide with moments into a metal, as r²SCAN did GaV₄S₈ in our tests, though most such metals had no gap in HSE06 either.", "r²SCAN+rVV10 can give a metal moments that are too large, or that the real one lacks, and can choose the wrong order."], "values": {"formation_energy_eV_per_atom": -0.903, "energy_above_hull_meV_per_atom": 13, "cohesive_energy_eV_per_atom": 3.83, "band_gap_eV": 0.0, "states_at_fermi_level_per_eV_per_atom": 0.31, "unenhanced_sommerfeld_coefficient_mJ_per_K2_per_mol_of_atoms": 0.73, "density_g_per_cm3": 7.74, "volume_Å3_per_atom": 25.65, "magnetic_order": "ferromagnetic", "kind_of_order_is_decided_in_this_method": true, "net_moment_μB_per_formula_unit": 12.0, "formation_energy_with_spin_orbit_eV_per_atom": -0.867, "band_gap_with_spin_orbit_eV": 0.0, "states_at_fermi_level_with_spin_orbit_per_eV_per_atom": 0.31, "dimensions_of_bonding": 3, "is_polar": false, "nearest_neighbours_Å": {"Mn–Se": 2.67, "Np–Se": 2.81, "Tl–Se": 3.19}, "neighbours": {"Tl1": "6 Se (2 at 3.19 and 4 at 3.28 Å)", "Tl2": "6 Se (2 at 3.21, 2 at 3.27 and 2 at 3.28 Å) and 1 Tl at 3.79 Å", "Mn": "6 Se (2 at 2.67, 2 at 2.68 and 2 at 2.70 Å) [MnSe₆ octahedron, angles 85 to 92°]", "Np": "6 Se (2 at 2.81 and 4 at 2.82 Å) [NpSe₆ octahedron, angles 86 to 94°]", "Se1": "2 Mn at 2.67 Å, 1 Np at 2.81 Å and 3 Tl (1 at 3.19 and 2 at 3.27 Å)", "Se2": "2 Mn at 2.68 and 2.70 Å, 1 Np at 2.82 Å and 3 Tl (1 at 3.21 and 2 at 3.28 Å)"}, "shortest_distances_of_other_pairs_Å": {"Mn–Np": 3.91, "Mn–Mn": 3.93}, "lowest_mixture_of_other_formulas": [{"formula": "Tl4NpSe4", "space_group": "C2/m", "share_of_atoms": 0.562, "formation_energy_eV_per_atom": -0.881, "structure_is_from": "Alexandria"}, {"formula": "MnSe", "space_group": "P6_3/mmc", "share_of_atoms": 0.25, "formation_energy_eV_per_atom": -0.93, "structure_is_from": "the Materials Project"}, {"formula": "MnSe2", "space_group": "P-3m1", "share_of_atoms": 0.125, "formation_energy_eV_per_atom": -0.685, "structure_is_by_analogy": true}, {"formula": "NpSe2", "space_group": "Pbcm", "share_of_atoms": 0.062, "formation_energy_eV_per_atom": -1.643, "structure_is_by_analogy": true}], "energy_above_that_mixture_meV_per_atom": 13}, "structure": {"cell": {"a": 6.827, "b": 11.77, "c": 7.988, "beta": 106.45}, "sites": [["Tl", "2a", 0, 0, 0], ["Tl", "4g", 0, 0.3391, 0], ["Mn", "4h", 0, 0.1674, 0.5], ["Np", "2d", 0, 0.5, 0.5], ["Se", "4i", 0.2145, 0, 0.6933], ["Se", "8j", 0.2394, 0.3253, 0.6982]], "relaxed_in": "r²SCAN+rVV10", "before_relaxation": {"source": "a calculated one from the Alexandria database", "space_group": "C2/m", "cell": {"a": 6.84, "b": 11.815, "c": 8.103, "beta": 106.34}, "sites": [["Tl", "2a", 0, 0, 0], ["Tl", "4g", 0, 0.3383, 0], ["Mn", "4h", 0, 0.167, 0.5], ["Np", "2d", 0, 0.5, 0.5], ["Se", "4i", 0.2153, 0, 0.6908], ["Se", "8j", 0.2377, 0.3262, 0.6939]]}}, "notes_on_the_results": {"notes": ["Through its 6 Se, each Tl shares edges with 6 Tl, 4 Mn and 2 Np, and corners with 4 Mn and 2 Np. Through its 6 Se, Mn shares edges with 6 Tl, 3 Mn and 3 Np, and corners with 6 Tl. Through its 6 Se, Np shares edges with 6 Tl and 6 Mn, and corners with 6 Tl.", "The formation energy is relative to hcp Tl, antiferromagnetic δ-Mn (lower in r²SCAN+rVV10 than its usual form), α-Np and trigonal Se.", "The MnSe₂ in the mixture lies 50 meV per atom below a measured form, which is in space group Pa-3 (COD 1010097)."]}, "run_times": {"relaxation_and_ground_state": ["The learned potential PET-OMat, first guess at the structure, which DFT may not use (12 atoms): 8 s on 4 vCPUs (AMD EPYC).", "r²SCAN+rVV10 single point (12 atoms, 30 k-points, spin-polarised): 3.5 min on 4 vCPUs (Intel Xeon).", "r²SCAN+rVV10 single point, 17 runs (spin-polarised, light settings): from 25 s (12 atoms, 192 k-points) to 5.3 min (24 atoms, 96 k-points) on 16 vCPUs, summing to 41 min.", "r²SCAN+rVV10 relaxation, 6 runs (spin-polarised): from 5.1 min (12 atoms, 360 k-points, 2 steps) to 1.9 h (48 atoms, 96 k-points, 5 steps) on 16 vCPUs, summing to 2.7 h.", "r²SCAN+rVV10 single point with band energies, 2 runs (12 atoms, 384 k-points, spin-polarised): 3.7 min (bands at 26 k-points) and 4.3 min (bands at 226 k-points) on 16 vCPUs (Intel Xeon).", "r²SCAN+rVV10 single point with density of states (12 atoms, 63 k-points, 504-point k-mesh for the density of states, spin-polarised): 76 s on 16 vCPUs (Intel Xeon).", "r²SCAN+rVV10+SOC single point with density of states (12 atoms, 63 k-points, 504-point k-mesh for the density of states): 18 min on 16 vCPUs (Intel Xeon).", "Together these used 62 vCPU-hours."]}}